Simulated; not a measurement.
{"formula": "ZrO2", "space_group": "Pca2_1", "property": "point defect", "of": {"defect": "Ta on Zr's site"}, "method": {"name": "HSE06 supercell at one k-point, with the atoms relaxed from where r²SCAN left them after a search in PBEsol, and corrected for its size, with r²SCAN's changes of energy in a larger supercell of 192 atoms", "program": "VASP 6.6.1, with our DFT code for the band gap and the permittivities, and pydefect 0.10.1 for the correction", "known_error": "Twenty donors' levels were 0.13 eV from measured ones on average, but the eight deeper than 0.1 eV were 0.3 off and the worst 1.2; those tests had no larger supercell and no relaxation in the hybrid."}, "notes": ["Charges from +1 to −1 were calculated, in a supercell of 96 atoms whose images lie 10.6 Å apart. There, at one mean-value k-point, away from Γ, VASP relaxed 19 defect structures with PBEsol, and then, with r²SCAN, the best at each charge that the defect held. A relaxation stops, often at its first step in the second functional, once it is predicted to gain under 4 meV more in the first or 8 meV in the second, and that gain is counted. One that runs out of steps may have up to 50 meV left. The size correction (after Kumagai and Oba) uses a static permittivity of 22 to 28 by axis.", "Where Ta has a partly filled d or f shell, its levels are less sure, since its starting structures and spins are r²SCAN's, and a hybrid too can misplace such a shell.", "Each charge's spin was chosen in PBEsol, at a k-point that splits degenerate levels, so a higher one may be the true one. Only the nearest neighbours are listed, so longer bonds may be left out.", "The remaining notes are on the crystal's structure and ground state.", "The gap in r²SCAN is typically 20 to 30% too narrow, by our tests."], "caution": "Some of these results are doubtful; see the notes after them.", "values": {"host_band_gap_eV": 5.51, "stable_charges": [1, 0, -1], "transition_levels": [{"charges": "+1/0", "above_valence_band_eV": 4.64, "below_conduction_band_eV": 0.87}, {"charges": "0/-1", "above_valence_band_eV": 4.97, "below_conduction_band_eV": 0.53}], "capture_of_a_carrier": {"charge_before": 0, "captures": "hole", "zero_phonon_line_eV": 4.64, "relaxation_energy_eV": 0.92, "mean_phonon_energy_meV": 78, "huang_rhys_factor": 11.8, "classical_barrier_to_nonradiative_capture_eV": 3.74, "emission_peak_if_radiative_eV": 3.72, "emission_width_at_300_K_eV": 0.67}}, "structure": {"cell": {"a": 5.287, "b": 5.073, "c": 5.098}, "sites": [["Zr", "4a", 0.0306, 0.2336, 0], ["O", "4a", 0.1342, 0.4323, 0.3582], ["O", "4a", 0.2294, 0.9637, 0.7512]], "relaxed_in": "r²SCAN", "starting_structure": "a calculated one from the Materials Project"}, "ground_state": {"method": "r²SCAN", "program": "our DFT code", "energy_above_hull_meV_per_atom": 17, "magnetic_order": "none"}, "notes_on_the_results": {"notes": ["VASP then relaxed the perfect cell and three of the defect's structures in HSE06, on the same lattice. The perfect cell's atoms moved by up to 0.02 Å, which gained 0.04 eV, and the defect's structures were given the same moves beforehand. The valence-band top is the perfect cell's highest level, moved by r²SCAN's step from its k-point to the true top. The gap of 5.51 eV is HSE06's by our DFT code on r²SCAN's structure, plus the 0.01 eV by which relaxing widened it at the cell's k-point.", "With r²SCAN, VASP also relaxed the states that are stable or nearly so in a larger supercell, of 192 atoms whose images lie 14.4 Å apart, and corrected them likewise. That changed their energies by −0.01 eV at +1, 0.00 eV at 0 and −0.01 eV at −1. HSE06 wasn't run in that cell, and its energies at those charges are given the same changes.", "As the Fermi level rises through the gap, the defect's charge goes from +1 to 0, then −1. (+1/0) lies 4.64 eV above the valence-band top and 0.87 eV below the conduction-band bottom. (0/−1) lies 4.97 eV above the valence-band top and 0.53 eV below the conduction-band bottom.", "Counting from the valence-band top, the study from r²SCAN's energies, in HSE06's gap of 5.50 eV on r²SCAN's structure, has (+1/0) at 4.64 eV; (0/−1) at 4.89 eV.", "At a charge of +1, it has 7 O at 1.92 to 2.22 Å, where Zr had 7 O at 2.04 to 2.29 Å. At a charge of 0, with one unpaired electron and 84% of the atoms' spin on one Ta, it has 7 O at 2.01 to 2.28 Å, where Zr had 7 O at 2.04 to 2.29 Å. At a charge of −1, with two unpaired electrons and 79% of the atoms' spin on one Ta, it has 7 O at 2.11 to 2.31 Å, where Zr had 7 O at 2.04 to 2.29 Å.", "The defect's own relaxation in HSE06 gained 0.01 eV at +1, 0.02 eV at 0 and 0.03 eV at −1.", "At a charge of 0 the defect can capture a hole from the valence-band top, which frees 4.64 eV. The atoms then move, by 1.3 amu^½ Å in mass-weighted distance, and give 0.92 eV to phonons, so the emission peaks at 3.72 eV. Of that relaxation, 0.32 eV is the correction for the cell's size, mostly for the ions' polarisation beyond it. The motion and its forces are only those within the cell. By the forces that set off that motion, the phonons' mean energy is 78 meV, and so the Huang–Rhys factor is 12. That makes the band 0.63 eV wide at half its height in the cold, and 0.67 eV at 300 K. The two states' parabolas cross 3.7 eV up, which is the classical barrier to capture without light. Any error in HSE06's gap passes into these energies. Stiff modes rule the phonons' mean energy, so the Huang–Rhys factor is a lower bound. In our one test, HSE06 put the emission of C in GaN 0.6 eV too low.", "HSE06 often makes so wide a gap too narrow, by a few tenths of an eV or, in the widest, by over 2 eV, so levels may lie further from one edge or both than is given, and one just inside the true gap may be missed.", "The remaining notes are on the crystal's structure and ground state.", "The crystal lies 17 meV per atom above another structure of this formula, a measured one (COD 2300296) in space group P2_1/c."]}, "run_times": {"this_property": ["Our DFT code, r²SCAN single point (12 atoms, 72 k-points): 4 s on 4 vCPUs (AMD EPYC).", "Our DFT code, HSE06 single point with band energies (12 atoms, 36 k-points, bands at 8 k-points): 55 s on 16 vCPUs (Intel Xeon).", "Our DFT code, r²SCAN single point with band energies (12 atoms, 128 k-points, bands at 4 k-points): 6 s on 4 vCPUs (AMD EPYC).", "Our DFT code, r²SCAN DFPT Γ-point phonons, permittivity and Born charges with their ground state (12 atoms, 72 k-points, further k-points of its own for the field's response): 13 s on 16 vCPUs (AMD EPYC).", "pydefect, finite-size charge corrections, 25 runs: 2 to 3 s each on 4 vCPUs, summing to 54 s.", "Its runs, timed or not, include those on the perfect crystal, and the semilocal search for the defect's structures."]}}